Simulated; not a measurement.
{"title": "On amorphous ZrF₄, one Zr atom takes 4 I in exchange for the surface's halide", "sort": "ligand exchange", "process": "A model of a step in thermal atomic layer etching. Materials and reagents are varied systematically, so this pair needn't be a known or workable etch.", "surface": "amorphous ZrF₄. The reacting atom is one of the top Zr atoms, chosen for its low coordination. It starts with 6 F as neighbours, of which 1 F is terminal.", "notation": "Each energy is that of its equation's right side less the left, so it's negative where energy is released. What isn't in square brackets is a gas.", "series": [{"series": "On fluorides and fluorinated surfaces, a metal atom takes 4 I in exchange for the surface's halide", "what_changes": "the surface", "here": "amorphous ZrF₄"}, {"series": "On surfaces of ZrF₄, a metal atom takes 4 I in exchange for the surface's halide", "what_changes": "the face or the site", "here": "amorphous ZrF₄"}, {"series": "On amorphous ZrF₄, one Zr atom takes 4 of an anionic ligand in exchange for the surface's halide", "what_changes": "the ligand", "here": "I"}, {"series": "On amorphous ZrF₄, one Zr atom takes one I after another", "what_changes": "their number", "here": 4}, {"series": "On fluorides and fluorinated surfaces, a metal atom takes as many I as its valence", "what_changes": "the surface", "here": "amorphous ZrF₄"}], "method": {"slab": "The slab is the lowest of 16 melts that were quenched within about 25 ps by the learned potential PET-MAD with D3(BJ). Both its sides were relaxed in r²SCAN+rVV10 before its lowest atoms were held. For this record DFT relaxed all but the 29 held atoms of the slab's 105 (Zr₂₁F₈₄), in a periodic cell of 11.80 by 11.80 Å at 90° (1.39 nm²) that is 32.5 Å high.", "dft": "Plane-wave PAW DFT in our DFT code, with a cutoff of 570 eV (around which the plane waves fade out), the Γ point alone, Gaussian smearing of 0.02 eV and a dipole correction. Each gas is one molecule in a box, at the same cutoff. Structures were converged on r²SCAN+rVV10's own forces, to 0.03 eV/Å unless a doubt says otherwise, by our optimiser, in which a learned potential only chooses the next point. Each energy is then a single point with a search for lower electronic states, magnetic ones included. The values in HSE06-D3(BJ), rev-vdW-DF2, RPBE and ωB97M-V are such single points on r²SCAN+rVV10's structures, and not those methods' own minima or saddles. RPBE has no dispersion term, so can put a state that dispersion binds, as it does a large adsorbed molecule, far too high.", "search": "Each changed surface was searched with the potential PET-MAD-S 1.6, learned from r²SCAN without spin, with D3(BJ) added, in 432 to 624 relaxations from random starts, short hot dynamics, ligands placed anew and hops of anions. Only forms in which every ligand is whole and bonded to the reacting atom, and no other metal atom has moved by over 1.6 Å, were counted. Those counts include a deeper search, from new starts and with more moves of anions, for the surface with 3 I on its Zr atom and 3 F fewer, the surface with 4 I on its Zr atom and 4 F fewer and the surface without its Zr atom and 4 F. More starts were then made from these states' forms and their relatives' (with other ligands, or more or fewer, on this slab or a like one), and most were first relaxed and ranked with a second learned potential. Such a start led DFT to the given form of [the surface with 3 I on its Zr atom and 3 F fewer] and [the surface with 4 I on its Zr atom and 4 F fewer]. This record's counts and times leave out that ranking, and the starts that weren't kept. Molecules' shapes and spins were searched with the learned potential OrbMol-v2. DFT relaxed the lowest one or few of each, and its own lowest is given. A lower form may exist."}, "known_errors": ["This sort missed our check against the temperatures at which chlorosilanes and TiCl₄ begin to etch fluoride powders, which tests only an order. Over 17 cases, the energy of an atom's whole removal from one flat face in r²SCAN+rVV10 put 28 of 38 like pairs (74%) in the measured order, where the mark was 75% and chance gives 50%. Those cases rest on seven slabs, and no other ligand or sort of surface was tested.", "Those repeats were made without any deeper search. On halides, slabs with 1.5 to 2.1 times the atoms changed 12 cases' energies by 0.076 eV on average (2.1% of their mean size), and by at most 0.22. VASP, on the same structures and where it found the same total moments, changed 26 cases' energies by 0.035 eV on average (1.3% of their mean size), and by at most 0.18. A finer k-mesh changed 24 cases' energies by 0.007 eV on average (0.2% of their mean size), and by at most 0.08.", "With two or more ligands on the atom, one search alone can miss a far lower form. ", "Molecules and crystals passed our check of the changes between like cases, against measured or tabulated enthalpies, which include the vibrations that these energies lack. r²SCAN+rVV10's mean errors, with their shares of the enthalpies' mean size, were 0.17 eV (5%) for 19 sublimations of halides, 0.10 eV (9%) for 13 gaseous dimers and adducts, 0.31 eV (33%) for 9 gas reactions that each exchange two to four F for Cl (half of it from InF₃ alone) and 0.33 eV (35%) for 4 reactions that form gaseous acetylacetonates. In the first two groups its values mostly lie above the enthalpies. On r²SCAN+rVV10's structures the four shares were 4, 8, 50 and 52% in HSE06-D3(BJ); 11, 10, 39 and 46% in rev-vdW-DF2; 43, 42, 41 and 53% in RPBE; 4, 5, 35 and 24% in ωB97M-V.", "Energies are electronic ones, extrapolated to no smearing, with no zero-point, thermal or entropy terms and no spin–orbit coupling. They hold for this slab and coverage, and the slab's size wasn't varied for this case.", "These are differences between minima. No barrier was calculated, nor any decomposition of the ligands, and each gas is the one written molecule, though some would condense or form larger ones."], "doubts": ["An amorphous surface has many unlike sites, and this is one site of one small model."], "values": [{"quantity": "energy to take up the last ligand from its acid", "definition": "[the surface with 3 I on its Zr atom and 3 F fewer] + HI → [the surface with 4 I on its Zr atom and 4 F fewer] + HF", "eV": {"r²SCAN+rVV10": 0.74, "HSE06-D3(BJ)": 0.52, "rev-vdW-DF2": 0.73, "ωB97M-V": 0.75}}, {"quantity": "energy for the atom to leave with its ligands", "definition": "[the surface with 4 I on its Zr atom and 4 F fewer] → [the surface without its Zr atom and 4 F] + ZrI₄", "eV": {"r²SCAN+rVV10": 1.54, "HSE06-D3(BJ)": 1.79, "rev-vdW-DF2": 1.2, "ωB97M-V": 1.61}}, {"quantity": "energy for the atom to leave as its plain halide", "definition": "[the starting surface] → [the surface without its Zr atom and 4 F] + ZrF₄", "eV": {"r²SCAN+rVV10": 2.97, "rev-vdW-DF2": 2.39, "ωB97M-V": 2.97}}, {"quantity": "energy of the whole removal from this site", "definition": "[the starting surface] + 4 HI → [the surface without its Zr atom and 4 F] + ZrI₄ + 4 HF", "eV": {"r²SCAN+rVV10": 4.11, "HSE06-D3(BJ)": 3.47, "rev-vdW-DF2": 3.71, "ωB97M-V": 4.36}}, {"quantity": "energy to take up the last ligand from another reagent", "definition": "[the surface with 3 I on its Zr atom and 3 F fewer] + SiI₄ → [the surface with 4 I on its Zr atom and 4 F fewer] + SiFI₃", "eV": {"r²SCAN+rVV10": 0.17, "HSE06-D3(BJ)": 0.15, "rev-vdW-DF2": 0.23, "ωB97M-V": 0.17}}, {"quantity": "energy of the whole removal from this site by that reagent", "definition": "[the starting surface] + 4 SiI₄ → [the surface without its Zr atom and 4 F] + ZrI₄ + 4 SiFI₃", "eV": {"r²SCAN+rVV10": 1.83, "HSE06-D3(BJ)": 1.98, "rev-vdW-DF2": 1.71, "RPBE": 0.8, "ωB97M-V": 2.06}, "agreement": "The 4 methods with dispersion agree on the sign, and span 0.35 eV, or 19% of r²SCAN+rVV10's value. RPBE, without dispersion, has the same sign as r²SCAN+rVV10."}], "notes": ["In the search for the surface with 3 I on its Zr atom and 3 F fewer, the learned potential met a form 1.01 eV below the given one, in which a ligand broke up or bonded to another atom than a metal's, and which DFT didn't calculate. That potential is unreliable where electrons pass to such a metal: it put a hydride on ZrF₄ 2.2 eV lower with its H moved to an F, which in r²SCAN+rVV10 is 2.7 eV higher.", "With 3 I, a form with a ligand on a neighbouring atom may lie lower.", "With 3 I, the Zr atom has moved 2.6 Å from its site.", "In the search for the surface with 4 I on its Zr atom and 4 F fewer, the learned potential met a form 0.52 eV below the given one, in which a ligand broke up or bonded to another atom than a metal's, and which DFT didn't calculate (DFT met a form 0.14 eV lower in which a ligand was no longer bonded to the reacting atom). That potential is unreliable where electrons pass to such a metal: it put a hydride on ZrF₄ 2.2 eV lower with its H moved to an F, which in r²SCAN+rVV10 is 2.7 eV higher.", "With 4 I, the Zr atom has moved 2.7 Å from its site.", "With 4 I, a ligand is mainly bonded to a neighbouring Zr atom."], "states": {"about": "All of these are r²SCAN+rVV10's, unless a key names another method. An atom's number is its place in the cell, and a bonded neighbour is any atom within about 1.3 times the sum of the covalent radii. A slab's gap and edges are those of the whole thin slab at its k-points, surface states and underside included, so they aren't the material's own. Where a molecule has no bound empty level, its LUMO is a state of its box. The dipole is the whole cell's, and is positive where its positive end is on top. Numbers differ from state to state. Positions are those of the reacting atom, its ligands and their bonded neighbours, or of the atoms around a vacancy, with the vacuum along +z.", "each": [{"state": "the starting surface", "formula": "Zr₂₁F₈₄", "bonded_neighbours_Å": {"Zr91": "F26 1.87, F61 2.02, F31 2.03, F56 2.04, F35 2.05, F71 2.12"}, "bonds_that_tie_it_to_the_surface_Å": {"Zr91": [2.02, 2.03, 2.04, 2.05, 2.12]}, "bader_charges_e": {"Zr91": 2.89}, "gap_eV": {"r²SCAN+rVV10": 5.57, "HSE06-D3(BJ)": 7.06}, "band_edges_from_the_vacuum_eV": {"r²SCAN+rVV10": {"highest_filled": -10.66, "lowest_empty": -5.09}, "HSE06-D3(BJ)": {"highest_filled": -11.84, "lowest_empty": -4.78}}, "dipole_e_Å": -0.31, "positions_Å": "F26 0.28 5.49 17.56; F31 -1.58 5.10 15.17; F35 2.39 5.20 15.39; F56 0.40 7.38 15.39; F61 0.55 3.36 15.47; F71 0.56 5.50 13.59; Zr91 0.37 5.36 15.69"}, {"state": "the surface with 3 I on its Zr atom and 3 F fewer", "formula": "Zr₂₁I₃F₈₁", "other_starts_relaxed_by_dft_lie_higher_by_eV": [0.05, 0.1, 0.21, 0.45, 0.71], "bonded_neighbours_Å": {"Zr88": "F55 2.04, F34 2.12, F41 2.21, I104 2.68, I105 2.70, I103 2.99"}, "bonds_that_tie_it_to_the_surface_Å": {"Zr88": [2.04, 2.12, 2.21]}, "ligands'_bonds_to_metal_atoms_Å": ["I: I103–Zr88 2.99, I103–Zr92 2.90", "I: I104–Zr88 2.68", "I: I105–Zr88 2.70"], "rise_from_its_starting_place_Å": 0.77, "bader_charges_e": {"Zr88": 2.37, "I103": -0.49, "I104": -0.43, "sum over the ligands": -1.38}, "gap_eV": {"r²SCAN+rVV10": 2.7, "HSE06-D3(BJ)": 3.43}, "dipole_e_Å": 0.03}, {"state": "the surface with 4 I on its Zr atom and 4 F fewer", "formula": "Zr₂₁I₄F₈₀", "other_starts_relaxed_by_dft_lie_higher_by_eV": [0.27, 0.28, 0.34, 0.41], "bonded_neighbours_Å": {"Zr87": "F53 2.12, F33 2.16, F59 2.19, I103 2.69, I104 2.76, I102 3.21, I105 3.25"}, "bonds_that_tie_it_to_the_surface_Å": {"Zr87": [2.12, 2.16, 2.19]}, "ligands'_bonds_to_metal_atoms_Å": ["I: I102–Zr87 3.21, I102–Zr91 2.81", "I: I103–Zr87 2.69", "I: I104–Zr87 2.76", "I: I105–Zr82 2.85, I105–Zr87 3.25"], "rise_from_its_starting_place_Å": 0.84, "bader_charges_e": {"Zr87": 2.35, "I102": -0.47, "I103": -0.43, "I104": -0.48, "I105": -0.48, "sum over the ligands": -1.85}, "gap_eV": {"r²SCAN+rVV10": 2.08, "HSE06-D3(BJ)": 2.8}, "band_edges_from_the_vacuum_eV": {"r²SCAN+rVV10": {"highest_filled": -6.79, "lowest_empty": -4.71}, "HSE06-D3(BJ)": {"highest_filled": -7.18, "lowest_empty": -4.38}}, "dipole_e_Å": -0.06, "positions_Å": "F33 2.95 5.49 14.91; F53 1.19 7.44 14.98; F59 3.95 7.85 15.23; Zr82 0.44 9.35 14.35; Zr87 2.50 6.85 16.53; Zr91 4.65 4.35 14.45; I102 4.98 4.92 17.17; I103 0.80 5.07 17.61; I104 3.72 8.08 18.68; I105 0.53 9.35 17.20"}, {"state": "HI", "formula": "HI", "bonded_neighbours_Å": {"H1": "I2 1.61"}, "bader_charges_e": {"H1": -0.06, "I2": 0.06}}, {"state": "HF", "formula": "HF", "bonded_neighbours_Å": {"H1": "F2 0.92"}, "bader_charges_e": {"H1": 0.72, "F2": -0.72}}, {"state": "the surface without its Zr atom and 4 F", "formula": "Zr₂₀F₈₀", "other_starts_relaxed_by_dft_lie_higher_by_eV": [0.04, 0.15, 0.18, 0.2], "bonded_neighbours_Å": {"F26": "Zr81 1.88", "F67": "Zr86 2.07, Zr82 2.27", "Zr81": "F26 1.88, F5 2.03, F22 2.06, F23 2.13, F55 2.13, F24 2.14, F15 2.39", "Zr82": "8 F at 1.87 to 2.27", "Zr86": "8 F at 2.04 to 2.71", "F34": "Zr90 1.88", "Zr100": "F20 1.88, F30 1.91, F47 2.07, F39 2.08, F45 2.10, F68 2.21", "Zr91": "F40 1.86, F33 2.06, F15 2.08, F19 2.12, F18 2.14, F1 2.26, F58 2.27"}, "gap_eV": {"r²SCAN+rVV10": 5.75, "HSE06-D3(BJ)": 7.24}, "dipole_e_Å": -0.05, "positions_Å": "F26 10.08 4.78 15.34; F34 16.35 15.96 15.55; F67 12.20 6.80 13.77; Zr81 9.21 3.91 13.92; Zr82 11.97 9.03 14.14; Zr86 11.76 6.28 11.81; Zr91 7.92 8.02 14.15; Zr100 13.15 12.91 14.83"}, {"state": "ZrI₄", "formula": "ZrI₄", "bonded_neighbours_Å": {"Zr1": "I3 2.69, I4 2.69, I2 2.69, I5 2.69"}, "bader_charges_e": {"Zr1": 1.96, "I2": -0.49, "I3": -0.49, "I4": -0.49, "I5": -0.49}, "homo_lumo_gap_eV": {"r²SCAN+rVV10": 3.51, "HSE06-D3(BJ)": 4.13}, "positions_Å": "Zr1 8.56 8.51 8.13; I2 8.72 9.57 10.59; I3 9.53 6.01 8.17; I4 9.99 10.00 6.41; I5 5.99 8.46 7.34"}, {"state": "ZrF₄", "formula": "ZrF₄", "bonded_neighbours_Å": {"Zr1": "F5 1.90, F3 1.90, F2 1.90, F4 1.90"}, "bader_charges_e": {"Zr1": 2.75, "F5": -0.69}}, {"state": "SiI₄", "formula": "SiI₄", "bonded_neighbours_Å": {"Si1": "I5 2.44, I3 2.44, I2 2.44, I4 2.44"}, "bader_charges_e": {"Si1": 2.04, "I5": -0.51}}, {"state": "SiFI₃", "formula": "SiI₃F", "bonded_neighbours_Å": {"Si1": "F2 1.58, I5 2.42, I3 2.42, I4 2.42"}, "bader_charges_e": {"Si1": 2.5, "F2": -0.87, "I5": -0.54}}]}, "run_times": ["r²SCAN+rVV10 relaxation in our DFT code, with the learned potential PET-MAD choosing the steps, 24 runs (100 to 105 atoms): 66 to 743 s each on 16 vCPUs (AMD EPYC, AMD EPYC 9755, Intel Xeon).", "r²SCAN+rVV10 single point in our DFT code, with a search for lower electronic states, 24 runs (100 to 105 atoms): 83 to 688 s each on 16 vCPUs (AMD EPYC, AMD EPYC 9755, Intel Xeon, Intel Xeon 6975P-C).", "search for low forms with the learned potential PET-MAD and D3(BJ), 12 runs (100 to 105 atoms): 1,279 to 4,433 s each on 16 vCPUs (AMD EPYC, Intel Xeon).", "rev-vdW-DF2 single point in our DFT code, with a search for lower electronic states, 5 runs (100 to 105 atoms): 84 to 153 s each on 16 vCPUs (AMD EPYC, AMD EPYC 9755, Intel Xeon).", "RPBE single point in our DFT code, with a search for lower electronic states, 5 runs (100 to 105 atoms): 38 to 93 s each on 16 vCPUs (AMD EPYC, AMD EPYC 9755, Intel Xeon).", "HSE06-D3(BJ) single point in our DFT code, with a search for lower electronic states, 5 runs (100 to 105 atoms): 17 to 22 s each on one H100.", "ωB97M-V single point in our DFT code, with a search for lower electronic states, 5 runs (100 to 105 atoms): 43 to 83 s each on one H100.", "search for a molecule's low forms with the learned potential OrbMol-v2, 6 runs (2 to 5 atoms): 7 to 16 s each on 8 vCPUs (AMD EPYC, Intel Xeon).", "r²SCAN+rVV10 relaxation of a molecule in our DFT code, with the learned potential OrbMol-v2 choosing the steps, 6 runs (2 to 5 atoms): 12 to 30 s each on 16 vCPUs (AMD EPYC, Intel Xeon).", "r²SCAN+rVV10 single point of a molecule in our DFT code, with a search for lower electronic states, 6 runs (2 to 5 atoms): 32 to 104 s each on 8 vCPUs (AMD EPYC, AMD EPYC 9755).", "rev-vdW-DF2 single point of a molecule in our DFT code, with a search for lower electronic states, 6 runs (2 to 5 atoms): 18 to 67 s each on 8 vCPUs (AMD EPYC, AMD EPYC 9755).", "RPBE single point of a molecule in our DFT code, with a search for lower electronic states, 6 runs (2 to 5 atoms): 9 to 25 s each on 8 vCPUs (AMD EPYC, AMD EPYC 9755).", "HSE06-D3(BJ) single point of a molecule in our DFT code, with a search for lower electronic states, 2 runs (2 atoms): 19 to 23 s each on 8 vCPUs (AMD EPYC).", "ωB97M-V single point of a molecule in our DFT code, with a search for lower electronic states, 2 runs (2 atoms): 66 to 90 s each on 8 vCPUs (AMD EPYC).", "HSE06-D3(BJ) single point of a molecule in our DFT code, with a search for lower electronic states (5 atoms): 71 s on 16 vCPUs (Intel Xeon).", "ωB97M-V single point of a molecule in our DFT code, with a search for lower electronic states (5 atoms): 84 s on 16 vCPUs (AMD EPYC).", "HSE06-D3(BJ) single point of a molecule in our DFT code, with a search for lower electronic states, 3 runs (5 atoms): 11 to 17 s each on one H200.", "ωB97M-V single point of a molecule in our DFT code, with a search for lower electronic states, 3 runs (5 atoms): 14 to 20 s each on one H200."]}